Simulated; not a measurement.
{"formula": "LaAu6In", "space_group": "Pmm2", "property": "relaxed structure and formation energy", "method": {"name": "r²SCAN", "program": "dft", "known_error": "On alloys and other crystals with few anions or none in our tests, it missed measured formation enthalpies by 0.05 eV per atom and volumes by 1.5% on average. Its competing phases and elements may have used any of our builds. Put on one zero, their energies agreed within 0.13 meV per atom in nine of ten, but about one magnetic run in fifty ended in another state."}, "notes": ["A learned potential took the relaxation's first steps, and DFT finished it. No distortion of lower symmetry was looked for, except any that an order of spins or orbitals brings, so the crystal may be unstable against one.", "The values with spin–orbit coupling rest on a further run, with no atom moved. All the others leave it out.", "The hull is built from a list of measured and predicted phases of these elements, in the same method. Most of those were relaxed by a learned potential and then loosely by DFT, which in a few left the potential's cell as it was.", "In our tests the cohesive energies of 22 transition metals missed by 0.4 eV per atom on average, and a compound carries its elements' errors in proportion.", "The states at the Fermi level are averaged over about 0.1 eV.", "A label such as Au1 counts that element's sites, in the structure's order.", "The formation energy is relative to double hcp La, fcc Au and tetragonal In.", "Our list of phases has no other structure of this formula, so none was compared."], "structure": {"cell": {"a": 4.366, "b": 6.654, "c": 5.777}, "sites": [["La", "1a", 0, 0, 0], ["Au", "1b", 0, 0.5, 0.0253], ["Au", "1c", 0.5, 0, 0.5718], ["Au", "2g", 0, 0.273, 0.5354], ["Au", "2h", 0.5, 0.2846, 0.2088], ["In", "1d", 0.5, 0.5, 0.7259]], "relaxed_in": "r²SCAN", "before_relaxation": {"source": "a calculated one from the Alexandria database", "space_group": "Pmm2", "cell": {"a": 4.536, "b": 6.807, "c": 5.528}, "sites": [["La", "1a", 0, 0, 0], ["Au", "1b", 0, 0.5, 0.0007], ["Au", "1c", 0.5, 0, 0.5575], ["Au", "2g", 0, 0.267, 0.5127], ["Au", "2h", 0.5, 0.2874, 0.1792], ["In", "1d", 0.5, 0.5, 0.6908]]}}, "values": {"formation_energy_eV_per_atom": -0.404, "energy_above_hull_meV_per_atom": 97, "cohesive_energy_eV_per_atom": 3.76, "band_gap_eV": 0.0, "states_at_fermi_level_per_eV_per_atom": 0.36, "unenhanced_sommerfeld_coefficient_mJ_per_K2_per_mol_of_atoms": 0.85, "density_g_per_cm3": 14.2, "volume_Å3_per_atom": 20.98, "magnetic_order": "none", "formation_energy_with_spin_orbit_eV_per_atom": -0.405, "band_gap_with_spin_orbit_eV": 0.0, "states_at_fermi_level_with_spin_orbit_per_eV_per_atom": 0.37, "dimensions_of_bonding": 3, "is_polar": true, "nearest_neighbours_Å": {"Au–In": 2.79, "Au–Au": 2.82, "La–Au": 3.13}, "neighbours": {"La": "12 Au at 3.13 to 3.59 Å", "Au1": "2 In at 2.79 Å, 8 Au (4 at 2.82, 2 at 3.21 and 2 at 3.31 Å) and 2 La at 3.33 Å [distorted anticuboctahedron]", "Au2": "6 Au (2 at 2.83 and 4 at 2.85 Å), 2 La at 3.30 Å and 2 In at 3.44 Å", "Au3": "7 Au at 2.85 to 3.31 Å, 2 In at 2.87 Å and 2 La at 3.24 and 3.59 Å", "Au4": "6 Au at 2.82 to 2.89 Å, 2 La at 3.13 Å and 2 In at 3.14 and 3.31 Å", "In": "12 Au at 2.79 to 3.44 Å [distorted anticuboctahedron]"}, "lowest_mixture_of_other_formulas": [{"formula": "LaAu5In", "space_group": "P4/nmm", "share_of_atoms": 0.875, "formation_energy_eV_per_atom": -0.573, "structure_is_by_analogy": true}, {"formula": "Au", "share_of_atoms": 0.125}], "energy_above_that_mixture_meV_per_atom": 97}, "notes_on_the_results": {"notes": ["No lower state came from starting with parallel spins."]}, "run_times": {"relaxation_and_ground_state": ["The learned potential PET-MAD, first guess at the structure, which DFT may not use (8 atoms): 15 s on 4 vCPUs (AMD EPYC).", "r²SCAN single point, 5 runs (8 atoms): from 17 s (200 k-points, light settings) to 32 s (540 k-points) on 4 vCPUs (AMD EPYC), summing to 2.1 min.", "r²SCAN relaxation, 3 runs (8 atoms): from 10 s (240 k-points, 2 steps) to 51 s (540 k-points, 7 steps) on 16 vCPUs (AMD EPYC), summing to 86 s.", "r²SCAN single point with band energies (8 atoms, 280 k-points, bands at 246 k-points): 16 s on 16 vCPUs (AMD EPYC).", "r²SCAN single point with density of states (8 atoms, 128 k-points, 1,024-point k-mesh for the density of states): 15 s on 16 vCPUs (AMD EPYC).", "r²SCAN+SOC single point with density of states (8 atoms, 128 k-points, 1,024-point k-mesh for the density of states): 42 s on 16 vCPUs (AMD EPYC).", "Together these used 52 vCPU-minutes."]}}